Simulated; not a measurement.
{"defect": "interstitial O", "place": "5.4 Å into the Si from interface 1, Si(001) under Si₄O₅N₂", "stack": "Si₄O₅N₂ on Si(001)", "series": ["interstitial O in a stack of Si₄O₅N₂ on Si(001), by its depth at interface 1, Si(001) under Si₄O₅N₂"], "model": "The clean cell has 236 atoms and is 11.5 × 11.5 Å in the plane. It repeats 18 Å of Si and 11 Å of amorphous Si₄O₅N₂, with no vacuum. In the plane the Si has r²SCAN's lattice constant (a = 5.444 Å). The film is one small, fully bonded network of about 2.4 g/cm³, which stands in for the glass. The channel's atoms with one, two and three bonds to O or N number 4, 4 and 1 at interface 1, and 4, 5 and 3 at interface 2. The cell is one of 48 networks that were annealed by switching bonds under a model of springs, with six H atoms on chosen sorts of site. The learned potential PET-MAD relaxed the lowest, and r²SCAN chose among eight for a low energy, a clean gap, a small field in the channel and a usual density. The cell was aged until 47 anneals and pushes with PET-MAD proposed nothing that r²SCAN put 0.01 eV lower. r²SCAN then relaxed its atoms and its period. A real interface has many local structures, and this is only one.", "method": "Plane-wave PAW DFT in our DFT code, with waves that fade out about a cutoff of 510 eV and end at 561, the one k-point (¼, ¼, ¼) and 0.01 eV of Gaussian smearing. The meta-GGA r²SCAN and the screened hybrid HSE06 each relaxed all the atoms, at a fixed lattice. The learned potential PET-MAD, which knows no charge, relaxed 68 starts near this site and proposed 23 forms. Rough neutral single points, and then the relaxed states' orbitals, suggested which charges could be stable with the Fermi level between about -0.2 and 1.4 eV on HSE06's scale below. No charge past ±4 was tried, nor past ±2 in a cell that differs from the clean one only by an O atom or an added H. r²SCAN relaxed the likeliest forms, and some that were built by rule, with the charge +1, 0 or −2. In each charge that it held, it also relaxed any new form among the lowest two that another learned potential found from those forms and 32 or more distortions. That search had two rounds, whose starts and forms are counted together, repeats included. The second had more and other distortions, and handed up to twice as many forms to r²SCAN. HSE06 relaxed the lowest of them and further starts, with the charge +1 or 0. Each charge's lowest state was then solved again, in every functional, with a free spin and a search for lower electronic states. A charge counts only if it stays at the defect. Its periodic images are removed by this study's own solution of Komsa and Pasquarello's model, with a Gaussian charge and a fitted dipole between layers of calculated permittivity, lined up at the far atoms. As a check, HSE06 relaxed each state again in a cell of twice the area, without that search. A layer's band edges are calculated apart, in the same functional on a k-mesh, and lined up by the potential at its inner atoms. They are the bulk material's, and lack a thin layer's confinement, though a monolayer's are those of the lone sheet. A crystal's have r²SCAN's shift from spin–orbit coupling, which nothing else has, and a glass's lie in the tails of its bands. No energy has vibrations or temperature.", "known_errors": "Against 10 measured levels of dangling bonds at Si and SiC under SiO₂, HSE06 was 0.58 eV off on average (28% of the gap). That failed our check, as it did no better between like cases than predicting no change. On Si its +1/0 levels were on average 0.31 eV too low (28%), and its 0/−1 levels 0.13 eV too high (12%). On SiC those of a C adatom over a second-layer C, which may not be the measured centre, were 2.01 eV too high (62%). Against 46 measured levels of main-group defects in bulk crystals, placed in the middle of such stacks' channels, HSE06 gave a value for 43, and was 0.13 eV off on average (7% of the gap). That missed our marks, but beat predicting no change between like cases. Against 24 measured levels of transition metals placed likewise, HSE06 was 0.18 eV off on average (13% of the gap). That passed our check. Against 9 measured levels in insulators, which are less surely assigned, HSE06 gave a value for 7, and was 0.54 eV off on average (8% of the insulator's calculated gap), mostly too low. That missed our marks, but beat predicting no change between like cases. Against 36 measured valence offsets at insulators, HSE06 was 0.73 eV off on average (36% of their size), mostly too low. That missed our marks, but beat predicting no change between like cases. HSE06's isotropic hyperfine couplings were a median of 22% from 9 measured ones. That missed our marks, but beat predicting no change between like cases. A 4×4 k-mesh moved r²SCAN's formation energies of seven defects by up to 0.03 eV (about 1%) in a stack on Si that is 12 Å wide, and a Si vacancy's by 0.18 eV (about 5%) in one of 11 Å. The search for forms had one round unless the method says two, and it can miss a lower one, above all in a glass. After one round, a harder search put some charge over 0.1 eV lower in r²SCAN in 18 of 70 random defects, by 0.55 eV on average (19% of those formation energies) and up to 1.3. After two, a third round did so in 8 of 50 others, by 0.47 eV on average (23% of those formation energies) and up to 1.0. A state with fewer than two unpaired electrons had our DFT code's light search for lower electronic states, and its standard one lowered none of 180 such states. In 139 defects, VASP's r²SCAN levels on the same structures differed by 0.02 eV on average (0.8% of the first layer's HSE06 gap).", "notes": ["None of the other charges that were tried gave HSE06 a deep level in that range. This cell can't show a shallow level."], "conventions": "Edges, levels and orbitals count from each functional's own valence edge of Si, where that layer comes nearest to the defect. A formation energy has the Fermi level there, and exchanges atoms with O₂ molecules. Atoms keep their numbers in the clean stack. The near atoms' places count from the defect's centre, with z across the layers. Each is at its periodic image nearest that, so a bond may cross the cell's edge. An IAO charge is an atom's charge in our DFT code's intrinsic atomic orbitals.", "band_edges_eV": {"HSE06": {"Si": {"valence": 0.0, "conduction": 1.13}, "amorphous Si₄O₅N₂": {"valence": -2.51, "conduction": 3.49}}, "HISS": {"Si": {"valence": 0.0, "conduction": 1.41}, "amorphous Si₄O₅N₂": {"valence": -2.84, "conduction": 4.03}}, "TASK": {"Si": {"valence": 0.0, "conduction": 1.0}, "amorphous Si₄O₅N₂": {"valence": -2.39, "conduction": 4.23}}, "r²SCAN": {"Si": {"valence": 0.0, "conduction": 0.76}, "amorphous Si₄O₅N₂": {"valence": -2.11, "conduction": 2.92}}, "G₀W₀ from HSE06, in the bulk crystal, on HSE06's scale, with no like correction to the defect's levels": {"known_error": "G₀W₀'s edges aren't shown to be better than the hybrids'. It has no vertex terms or vibrations, its gap of Si is 1.41 eV, or 26% over the 1.12 measured at room temperature, and a start from r²SCAN made seven crystals' gaps 6 to 15% narrower.", "Si": {"valence": -0.55, "conduction": 0.86}}}, "lowest held charges as the Fermi level rises through the gap of Si": {"HSE06": ["0"], "HISS": ["0"], "TASK": ["0"], "r²SCAN": ["0"]}, "charge_states": [{"charge": "0", "formation_energy_eV": {"HSE06": -2.92, "HISS": -3.2, "r²SCAN": -3.08}, "in_HSE06": {"net_spin_moment_mu_B": 0, "atoms": [{"atom": "O237", "bonds_angstrom": {"Si84": 1.62, "Si75": 1.629}, "bond_angles_degrees": [154.0], "iao_charge": -0.91}, {"atom": "Si75", "bonds_angstrom": {"O237": 1.629, "Si86": 2.288, "Si66": 2.324, "Si71": 2.33}, "bond_angles_degrees": [93.3, 102.4, 111.0, 113.8, 116.9, 116.9], "iao_charge": 0.56, "iao_charge_in_the_clean_stack": 0.0}, {"atom": "Si84", "bonds_angstrom": {"O237": 1.62, "Si77": 2.336, "Si94": 2.352, "Si96": 2.364}, "bond_angles_degrees": [97.5, 105.5, 106.0, 114.0, 115.4, 115.8], "iao_charge": 0.57, "iao_charge_in_the_clean_stack": 0.01}], "new_bonds_angstrom": {"Si75–O237": 1.63, "Si84–O237": 1.62}, "broken_bonds_angstrom": {"Si75–Si84": 3.17}, "largest_move_of_a_host_atom_angstrom": {"within 5 Å": 0.4, "beyond": 0.14}, "included_correction_for_periodic_images_eV": 0.0, "near_atoms_angstrom": {"O237": [0.0, 0.0, 0.0], "Si84": [-0.22, 1.41, 0.77], "Si75": [-0.25, -1.06, -1.21], "Si86": [-0.33, -2.86, 0.2], "Si96": [1.76, 1.37, 2.06], "Si71": [1.73, -0.91, -2.43], "Si77": [-0.29, 3.03, -0.91], "Si94": [-2.19, 1.16, 2.03], "Si98": [1.63, -2.58, 1.41], "Si66": [-2.23, -0.85, -2.4], "Si107": [1.66, -0.8, 2.97], "Si88": [3.57, 1.12, 0.5], "Si80": [3.59, -0.78, -0.96], "Si95": [-2.16, -2.7, 1.69], "Si102": [-2.11, -0.9, 3.27], "Si72": [1.67, 2.96, -2.26], "Si60": [1.68, 1.07, -3.69]}}, "change of HSE06's formation energy in a cell of twice the area, eV": -0.03, "higher_forms_without_the_electronic_search": {"r²SCAN": [{"eV_higher": 0.29, "net_spin_moment_mu_B": 0, "new_bonds_angstrom": {"Si66–O237": 1.63, "Si75–O237": 1.63}, "broken_bonds_angstrom": {"Si66–Si75": 3.09}}, {"eV_higher": 0.4, "net_spin_moment_mu_B": 0, "new_bonds_angstrom": {"Si68–O237": 1.62, "Si77–O237": 1.62}, "broken_bonds_angstrom": {"Si68–Si77": 3.12}}]}}], "charges_tried_and_not_held": {"HSE06": {"+1": "a hole lay in the stack's own filled states, wholly or in part"}, "r²SCAN": {"+1": "a hole lay in the stack's own filled states, wholly or in part"}}, "agreement_of_the_functionals": {"formation_energies_of_one_sign": "1 of 1"}, "run_times": ["r²SCAN relaxation in our DFT code, 8 runs (236 to 237 atoms): 60 to 302 s each on 16 vCPUs (AMD EPYC, Intel Xeon).", "search of the defect's forms with the learned potential PET-MAD, 2 runs (237 atoms): 548 to 563 s each on 16 vCPUs (AMD EPYC).", "r²SCAN single point with a search for lower states in our DFT code, 2 runs (236 to 237 atoms): 93 to 154 s each on 16 vCPUs (AMD EPYC, Intel Xeon).", "r²SCAN rough single points on the proposed forms in our DFT code, 4 runs (237 atoms): 134 to 254 s each on 16 vCPUs (Intel Xeon).", "relaxations with a learned potential, and not DFT, 2 runs (237 atoms): 5 to 10 s each on one shared H100.", "HSE06 relaxation in our DFT code, 3 runs (236 to 237 atoms): 234 to 1,384 s each on 16 vCPUs (AMD EPYC, Intel Xeon).", "HSE06 single point with a search for lower states in our DFT code (236 atoms): 29 s on one H200.", "HSE06 single point with a search for lower states in our DFT code (237 atoms): 854 s on 32 vCPUs (Intel Xeon).", "HISS single point with a search for lower states in our DFT code (237 atoms): 47 s on one H100.", "HISS single point with a search for lower states in our DFT code (236 atoms): 48 s on one H200.", "TASK single point with a search for lower states in our DFT code, 2 runs (236 to 237 atoms): 90 to 163 s each on 16 vCPUs (AMD EPYC, Intel Xeon 6975P-C).", "HSE06 relaxation in our DFT code (472 atoms): 36 s on one H200.", "HSE06 relaxation in our DFT code (473 atoms): 658 s on 32 vCPUs (AMD EPYC)."]}